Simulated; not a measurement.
{"formula": "V3B3C", "space_group": "Cmcm", "property": "electric field gradients and quadrupole couplings", "method": {"name": "r²SCAN", "program": "dft", "known_error": "In our tests on 74 crystals, 83 quadrupole couplings of various elements lay typically 10% from the measured ones, and within 25% four times in five, though small ones can be far off."}, "notes": ["The gradients are for atoms at rest. Vzz is the tensor's principal value of largest size. A coupling is the size of eQVzz/h, for the isotope's tabulated quadrupole moment Q (Stone, IAEA, INDC(NDS)-0833, 2021). A site's number counts its element's sites in the structure's order."], "caution": "Some of these results are doubtful; see the notes after them.", "values": {"sites": {"V1": {"Vzz_1e21_V_per_m2": 1.69, "asymmetry": 0.23, "isotope": "51V", "quadrupole_coupling_size_MHz": 2.13, "highest_NQR_line_MHz": 0.454}, "V2": {"Vzz_1e21_V_per_m2": -1.98, "asymmetry": 0.07, "isotope": "51V", "quadrupole_coupling_size_MHz": 2.49, "highest_NQR_line_MHz": 0.533}, "V3": {"Vzz_1e21_V_per_m2": -4.16, "asymmetry": 0.05, "isotope": "51V", "quadrupole_coupling_size_MHz": 5.23, "highest_NQR_line_MHz": 1.12}, "B1": {"Vzz_1e21_V_per_m2": 0.19, "asymmetry": 0.9, "Vzz_axis": "along c", "isotope": "11B", "quadrupole_coupling_size_MHz": 0.19, "highest_NQR_line_MHz": 0.107}, "B2": {"Vzz_1e21_V_per_m2": 0.28, "asymmetry": 0.22, "Vzz_axis": "along a", "isotope": "11B", "quadrupole_coupling_size_MHz": 0.276, "highest_NQR_line_MHz": 0.139}, "B3": {"Vzz_1e21_V_per_m2": 0.45, "asymmetry": 0.3, "Vzz_axis": "along b", "isotope": "11B", "quadrupole_coupling_size_MHz": 0.443, "highest_NQR_line_MHz": 0.225}, "C": {"Vzz_1e21_V_per_m2": -1.39, "asymmetry": 0.01}}}, "structure": {"cell": {"a": 3.006, "b": 26.727, "c": 2.957}, "sites": [["V", "4c", 0, 0.0482, 0.25], ["V", "4c", 0, 0.713, 0.25], ["V", "4c", 0, 0.86, 0.25], ["B", "4c", 0, 0.4191, 0.25], ["B", "4c", 0, 0.4838, 0.25], ["B", "4c", 0, 0.6166, 0.25], ["C", "4c", 0, 0.7875, 0.25]], "relaxed_in": "r²SCAN", "starting_structure": "a calculated one from the Open Quantum Materials Database"}, "ground_state": {"method": "r²SCAN", "program": "dft", "energy_above_hull_meV_per_atom": 21, "magnetic_order": "none"}, "notes_on_the_results": {"notes": ["By Löwdin's projections, B1's p orbital along the axis of Vzz holds 0.86 electrons, and the two across it 0.91 each on average; B2's p orbital along the axis of Vzz holds 0.92 electrons, and the two across it 0.88 each on average; B3's p orbital along the axis of Vzz holds 0.91 electrons, and the two across it 0.90 each on average. These counts move charge from anions to cations, so they compare only between sites with like neighbours, and to about 0.03 electron. In our tests an imbalance of under 0.2 electron followed the gradient poorly.", "At V1, V2, V3 and C, a coarser mesh of k-points may change the gradient by up to a quarter, or by 0.04 × 10²¹ V/m² where it is small.", "Where the asymmetry is near 1, Vzz's sign and axis say little."]}, "run_times": {"this_property": ["r²SCAN single point with electric field gradients, 2 runs (14 atoms): 11 s (704 k-points) and 17 s (1,584 k-points) on 16 vCPUs (AMD EPYC).", "r²SCAN single point (14 atoms, 704 k-points): 13 s on 16 vCPUs (AMD EPYC).", "Together these used 11 vCPU-minutes."]}}